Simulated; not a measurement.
{"formula": "CuAl2Se4", "space_group": "P-42m", "property": "orbital make-up of the electronic states", "method": {"name": "r²SCAN, with Löwdin's projections of the states", "program": "our DFT code", "known_error": "In our tests on 61 crystals, our DFT code and VASP agreed within 0.05 eV on a centre and 1 point on a share nine times in ten, but another choice of orbitals often changes a share by 10 to 60% of itself, and typically moves a centre by 0.1 eV, or by 0.3 for an early metal's d and 0.7 for a metal's p."}, "notes": ["Our DFT code projects the states on free atoms' orbitals, made orthogonal by Löwdin's method, and our own script averages over energy, so counts and shares are approximate.", "A shell's centre is the mean energy of the middle 80% of its filled states, over all its element's atoms, and its marks are the means around their 10% and 90% points. Its count includes its share of the bonds, so a formally empty shell has one too.", "Energies are from the Fermi level, and states are counted down to −12 eV, or −17 for Al 3p and Se 4p. A shell may have gaps between its marks, so its centre is a mean and needn't be a level. Weight in a distant band can pull a mark far out, and the centre too.", "Densities of states are of both spins, and are converged to about 5%, except beside narrow peaks and in dips. Those at the Fermi level are averaged over about 0.1 eV, so beside a steep edge they take in its tail.", "The rest of the states lies in shells that aren't named, such as most elements' outer s, or in no orbital, as between the atoms. Most metals' empty p shells aren't projected on, so their neighbours' counts and shares take in part of that weight.", "These states are calculated without spin–orbit coupling, which would split Se 4p."], "values": {"filled_shells": {"Cu 3d": {"electrons_per_atom": 9.6, "centre_eV": -1.91, "lower_mark_eV": -3.2, "upper_mark_eV": -0.6}, "Al 3p": {"electrons_per_atom": 1.7, "centre_eV": null, "lower_mark_eV": null, "upper_mark_eV": -1.7}, "Se 4p": {"electrons_per_atom": 4.6, "centre_eV": -2.74, "lower_mark_eV": -5.2, "upper_mark_eV": -0.6}}, "states_at_the_fermi_level_per_eV_per_atom": 0.6, "mean_states_per_eV_per_atom_in_ranges_from_the_fermi_level": {"−1.5 to 0 eV": 0.75, "−0.3 to 0 eV": 0.67, "0 to 0.3 eV": 0.48, "0 to 1.5 eV": 0.095}, "shares_at_the_fermi_level_percent": {"Se 4p": 71, "Cu 3d": 24, "Al 3p": 2, "the rest": 3}, "states_at_the_fermi_level_per_eV_per_atom_of_its_element": {"Cu 3d": 1.0, "Al 3p": 0.044, "Se 4p": 0.75}}, "structure": {"cell": {"a": 5.294, "c": 5.841}, "sites": [["Cu", "1a", 0, 0, 0], ["Al", "2f", 0.5, 0, 0.5], ["Se", "4n", 0.261, 0.261, 0.2435]], "relaxed_in": "r²SCAN", "starting_structure": "a calculated one from the Alexandria database"}, "ground_state": {"method": "r²SCAN", "program": "our DFT code", "energy_above_hull_meV_per_atom": 43, "magnetic_order": "none"}, "notes_on_the_results": {"notes": ["Part of Al 3p lies far down, among the s bands, which pull its lower mark down to −13.1 eV, and can pull its centre too, which comes out at −5.99 eV, so neither is given as a value.", "Within 1.5 eV of the Fermi level the density of states, per eV and atom and averaged over about 0.1 eV, is highest (1.17) at the lower end of that range. Within 1.5 eV of the Fermi level it is lowest (0.000) at the upper end of that range."]}, "run_times": {"this_property": ["Our DFT code, r²SCAN single point with density of states (7 atoms, 294 k-points, 1,859-point k-mesh for the density of states): 93 s on 4 vCPUs (Intel Xeon)."]}}